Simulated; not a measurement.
{"formula": "YOF", "space_group": "P4/nmm", "property": "shifts of the vibrations at Γ with pressure", "method": {"name": "harmonic modes at Γ, from force constants by perturbation theory in r²SCAN, in cells with 2% less and more volume, with the shape and atoms relaxed", "program": "The DFT code, with our own scripts for the modes and their slopes", "known_error": "In our tests on 14 insulators without moments, half of 62 measured slopes, all under 10 cm⁻¹ per GPa, were met within 0.4, and nine in ten within 1.1."}, "notes": ["A Grüneisen parameter is −d ln ν/d ln V, and a slope is that times the frequency over the bulk modulus, both at zero pressure and 0 K.", "A line whose frequency is imaginary or zero is given no shift.", "In our tests, two codes' Grüneisen parameters differed by up to 0.15 for lines above 170 cm⁻¹, and mostly by up to 0.4 for those from 90 to 150, and none under 90 was compared. For a line near 90 cm⁻¹ that pressure softens fast, they were −5.9 and −4.4.", "Polar modes are taken at their transverse frequencies.", "A negative frequency is an imaginary one.", "The remaining notes are on the crystal's structure and ground state.", "A crystal with this formula and space group has been made, but this one began from another, predicted structure, and needn't have the same arrangement of atoms.", "The gap in r²SCAN is typically 20 to 30% too narrow, by our tests."], "caution": "Some of these results are doubtful; see the notes after them.", "values": {"highest_mode_slope_cm-1_per_GPa": null, "highest_mode_gruneisen_parameter": null, "least_gruneisen_parameter_of_modes_from_50_cm-1": null, "modes": [{"frequency_cm-1": -93, "symmetry": "Eu", "allowed_in": "infrared", "gruneisen_parameter": null, "slope_cm-1_per_GPa": null, "kinetic_energy_and_motion": "F 84%"}, {"frequency_cm-1": 123, "symmetry": "Eg", "allowed_in": "Raman", "gruneisen_parameter": null, "slope_cm-1_per_GPa": null, "kinetic_energy_and_motion": "Y 62%, F 36%"}, {"frequency_cm-1": 215, "symmetry": "Eg", "allowed_in": "Raman", "gruneisen_parameter": null, "slope_cm-1_per_GPa": null, "kinetic_energy_and_motion": "F 64%, Y 36%"}, {"frequency_cm-1": 271, "symmetry": "A1g", "allowed_in": "Raman", "gruneisen_parameter": null, "slope_cm-1_per_GPa": null, "kinetic_energy_and_motion": "Y 74%, F 26%"}, {"frequency_cm-1": 351, "symmetry": "A2u", "allowed_in": "infrared", "gruneisen_parameter": null, "slope_cm-1_per_GPa": null, "kinetic_energy_and_motion": "F 71%, Y 24%; stretches Y–F"}, {"frequency_cm-1": 372, "symmetry": "B1g", "allowed_in": "Raman", "gruneisen_parameter": null, "slope_cm-1_per_GPa": null, "kinetic_energy_and_motion": "O 100%; stretches Y–O"}, {"frequency_cm-1": 375, "symmetry": "A1g", "allowed_in": "Raman", "gruneisen_parameter": null, "slope_cm-1_per_GPa": null, "kinetic_energy_and_motion": "F 74%, Y 26%; stretches Y–F"}, {"frequency_cm-1": 414, "symmetry": "Eu", "allowed_in": "infrared", "gruneisen_parameter": null, "slope_cm-1_per_GPa": null, "kinetic_energy_and_motion": "O 86%; stretches Y–O"}, {"frequency_cm-1": 532, "symmetry": "A2u", "allowed_in": "infrared", "gruneisen_parameter": null, "slope_cm-1_per_GPa": null, "kinetic_energy_and_motion": "O 82%; stretches Y–O"}, {"frequency_cm-1": 556, "symmetry": "Eg", "allowed_in": "Raman", "gruneisen_parameter": null, "slope_cm-1_per_GPa": null, "kinetic_energy_and_motion": "O 98%; stretches Y–O"}], "bulk_modulus_GPa": 92, "percent_change_of_axes_for_1_percent_of_volume": {"a": 0.46, "c": 0.07}}, "structure": {"origin_choice": 2, "cell": {"a": 3.866, "c": 5.495}, "sites": [["Y", "2c", 0.25, 0.25, 0.1971], ["O", "2a", 0.75, 0.25, 0], ["F", "2c", 0.25, 0.25, 0.5988]], "relaxed_in": "r²SCAN", "starting_structure": "a guess, made by putting other elements into a known structure and scaling its cell"}, "ground_state": {"method": "r²SCAN", "program": "dft", "energy_above_hull_meV_per_atom": 114, "magnetic_order": "none"}, "notes_on_the_results": {"notes": ["An imaginary frequency means that in r²SCAN the crystal would distort along that vibration. Moving the atoms along the vibration at 93i cm⁻¹ would lower the space group to Aem2 or Pmn2_1, or further, depending on how its components are combined.", "No shift counts as a value, since the structure is unstable as calculated.", "Its harmonic spectrum, by frozen waves, has a mode of 158i cm⁻¹ at M, so the crystal may distort at 0 K, and all of this is for the undistorted structure.", "The remaining notes are on the crystal's structure and ground state.", "The crystal lies 114 meV per atom above another structure of this formula, a measured one (COD 2106385) in space group R-3m."]}, "run_times": {"this_property": ["r²SCAN relaxation in a fixed cell, 5 runs (6 atoms, 490 k-points): from 7 s (1 step) to 17 s (4 steps) on 4 vCPUs (AMD EPYC), summing to 62 s.", "r²SCAN DFPT Γ-point phonons with their ground state, 3 runs (6 atoms, 108 k-points): 17 to 22 s each on 4 vCPUs (Intel Xeon), summing to 56 s.", "Together these used 7.9 vCPU-minutes."]}}